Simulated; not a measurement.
{"property": "hyperfine couplings of a paramagnetic defect, as ESR and ENDOR would see them", "host": "germanium", "formula": "Ge", "defect": "Ga on a site of Ge next to S on a site of Ge", "symbol": "Ga_Ge–S_Ge", "charge": 0, "spin_S": "1/2", "method": "Every coupling is calculated by DFT, and not measured, in the plane-wave PAW program VASP 6.6.1 (a patched build), with the tensors as in Szász, Hornos, Marsman and Gali (Phys. Rev. B 88, 075202). Each is under its method's name: the screened hybrid HSE06; DD-PBE0, an unscreened hybrid with a share of 1/ε∞ = 0.065 of exact exchange (with ε∞ from HSE06 in our DFT code); the meta-GGA r²SCAN; or the GGA PBEsol. With less exact exchange a trapped carrier tends to spread further. The cell has 216 sites, on the measured lattice (at 298 K, doi:10.1107/S0021889875010965), with one mean-value k-point, a cutoff of 280 eV and the PAW files Ga_GW, Ge_GW and S_GW. The starting structure and the spin came from an earlier search over sites, shapes and spins, in r²SCAN and HSE06 in our DFT code. HSE06 relaxed it at that spin, aiming at forces under 0.05 eV/Å. Each method was then made self-consistent at that one structure and spin, from HSE06's orbitals. To show the one k-point's error, which is probably smaller in the hybrids, PBEsol was also run on a 2×2×2 Monkhorst–Pack mesh. It leaves out the frozen core's polarisation at Ga, Ge and S. No quadrupole coupling is given for Ga and Ge, as the field gradient there depends too much on the PAW file or on spin–orbit coupling. The calculation is scalar-relativistic, with no spin–orbit coupling, and so has no g shift and no orbital term. It has no vibrations either. Nuclear spins, moments and abundances are from EasySpin's table, after Stone (IAEA INDC(NDS)-0658 and 0650).", "lab_check": "For nuclei other than transition-metal guests' own, the method passed its check against 73 measured couplings of 45 centres: HSE06's median error in a coupling's size was 7%, with 65 within 30%. DD-PBE0's was 7%, r²SCAN's 10% and PBEsol's 19%. HSE06's median error in 16 measured quadrupole couplings' sizes was 8%, and 58 of 71 centres had the point group of their source's model. Signs weren't checked, and many of the measured values were read from abstracts or from others' tables. Another 8 measured centres have no finished calculation.", "known_error": "In tests in HSE06 on a few centres, the largest coupling of the atom with the most spin changed by up to 7% in a cell twice as large (5 centres, in SiC, AlN, Si₃N₄ and HfO₂), by up to 3% with a higher cutoff and finer grids (9 centres), and by under 1% when relaxed further (10). In the first two of those tests, weaker couplings changed by up to 11% and 6%. All of those were at the Γ point. For five more centres in smaller cells of InGaZnO₄, In₂O₃ and ZnO, three of them at a mean-value point, the higher cutoff and finer grids changed none by over 4%. In narrower gaps the spin reaches further, and the errors are larger: for Se⁺ in Si, in PBEsol, 512 sites on a mesh changed the nearest Si's coupling by about 20%, and a weaker one by over a factor of two. Each PAW file was tested on a few small radicals or free ions, against all-electron X2C in PySCF in the same functional, with the coupling's operator by our own code. Each isotope below has VASP's error in a for the worst test with s-like spin, and for the worst with pure p or d spin, whose a comes from polarisation alone, where there was such a test. Those errors are percentages of the all-electron HSE06 value, and a positive one lies on the side away from zero. With p or d spin, much of r²SCAN's and PBEsol's difference from HSE06 in a is this error in the core's treatment, so b and the atoms' spins compare the functionals more fairly. The field gradients weren't tested in that way. Quadrupole couplings of B, Zn, Ga, Ge and In may be somewhat off. Searching 61 defects again, with three times the random moves, found a lower state at 7 of their 183 stable charges (4%).", "definitions": "Couplings are for H = S·A·I, with the state's whole spin S, and include the sign of the isotope's magnetic moment. The isotropic part a is the contact term. The axial part b is half of the dipolar principal value of largest size, so an axial tensor has a + 2b along its axis and a − b across it. At g = 2, 28.0 MHz splits a line by 1 mT. Vzz is the electric field gradient's principal value of largest size, and η is |Vxx − Vyy|/|Vzz|. In the methods other than HSE06, b and Vzz are from the principal values whose axes lie nearest to HSE06's. An atom's spin is the net spin, in electrons, of all the space that is nearer to it than to any other atom, so a vacancy's is shared among its neighbours. The parts by angular momentum are those within its PAW sphere, which misses much of a diffuse orbital and can take in some of a neighbour's. Places are in Å from the defect's middle. They and the axes are in the Cartesian frame of the primitive cell below. A small v is a vacancy.", "notes": ["In HSE06 27% of the net spin lies on the half of the cell's atoms that are furthest from the defect and from its main spins, so the cell is too small for this state, and its couplings would be quite different in a real crystal.", "In PBEsol on the mesh a level is partly filled, or a filled one lies above an empty one, so there the state isn't a gapped ground state at this spin.", "In PBEsol the largest coupling of the atom with the most spin differs between the one k-point and the mesh by 22% of the larger, so the other methods' values may be rough too."], "structure_in_HSE06": {"in_words": "One Ga lies on a 4-fold site of Ge, with 3 Ge at 2.43 Å and 1 S at 2.52 Å. Those two atoms are 2.52 Å apart.", "atoms_as_element_x_y_z_spin": ["S -0.73 -0.73 0.73 0.06", "Ga 0.73 0.73 -0.73 0.01", "Ge -0.71 2.12 -2.12 0.00", "Ge 2.12 -0.71 -2.12 0.00", "Ge 2.12 2.12 0.71 0.00", "Ge -2.12 -2.12 -0.79 0.12", "Ge -2.12 0.79 2.12 0.12", "Ge 0.79 -2.12 2.12 0.12"]}, "spin_on_all_atoms_by_element": {"HSE06": {"Ga": 0.01, "Ge": 0.93, "S": 0.06}, "DD-PBE0": {"Ga": 0.01, "Ge": 0.94, "S": 0.05}, "r²SCAN": {"Ga": 0.01, "Ge": 0.93, "S": 0.06}, "PBEsol": {"Ga": 0.01, "Ge": 0.94, "S": 0.05}, "PBEsol on the mesh": {"Ga": 0.01, "Ge": 0.95, "S": 0.04}}, "isotopes": {"³³S": {"I": "3/2", "γ/2π_MHz/T": 3.272, "Q_barn": -0.0678, "natural_abundance_percent": 0.76, "tests_on_radicals": {"with s-like spin": {"all_electron_a_in_HSE06_MHz": 230, "VASP's_error_percent": {"HSE06": 1, "r²SCAN": -3, "PBEsol": 3}}, "with pure p spin": {"all_electron_a_in_HSE06_MHz": 34.3, "VASP's_error_percent": {"HSE06": -1, "r²SCAN": -18, "PBEsol": 18}}, "VASP's_error_in_b_in_HSE06_percent": 0}}, "⁶⁹Ga": {"I": "3/2", "γ/2π_MHz/T": 10.248, "Q_barn": 0.171, "natural_abundance_percent": 60.108, "tests_on_radicals": {"with s-like spin": {"all_electron_a_in_HSE06_MHz": 1783, "VASP's_error_percent": {"HSE06": 1, "r²SCAN": -4, "PBEsol": 1}}, "with pure p spin": {"all_electron_a_in_HSE06_MHz": -310, "VASP's_error_percent": {"HSE06": 6, "r²SCAN": 39, "PBEsol": 2}}, "VASP's_error_in_b_in_HSE06_percent": 3}}, "⁷³Ge": {"I": "9/2", "γ/2π_MHz/T": -1.49, "Q_barn": -0.19, "natural_abundance_percent": 7.73, "tests_on_radicals": {"with s-like spin": {"all_electron_a_in_HSE06_MHz": -209, "VASP's_error_percent": {"HSE06": 1, "r²SCAN": -2, "PBEsol": 1}}, "with pure p spin": {"all_electron_a_in_HSE06_MHz": -60.2, "VASP's_error_percent": {"HSE06": -3, "r²SCAN": -14, "PBEsol": 0}}, "VASP's_error_in_b_in_HSE06_percent": 1}}}, "about_the_shells": "No symmetry was imposed on the runs. The approximate point group has those of the crystal's operations that keep the nearby atoms within 0.07 Å (0.2 Å in a flexible network, if its bonds match), and the main spins and their couplings within 15%, in HSE06 or on a mesh if one was run. Spins and tensors are averaged over it, since the supercell and its k-point often have less symmetry than the defect. Where they split like nuclei by more than that, the group found is too low. A shell is the nuclei of one element that lie about as far from the defect's middle and whose principal values match within about 5% of the largest, by symmetry or by chance. Its values are their mean, and its place, neighbours and axis are those of one of them. Only the defect's own atoms, those with the most spin and the most strongly coupled are given, and none that lies nearly as close to the defect's image in the next cell. The values are for one frozen structure, whose spin can be gathered on fewer atoms than ESR finds. A real centre that hops or tunnels between like distortions shows their average, and one on another of the host's sites may differ.", "approximate_point_group": "C3v", "shells": [{"nucleus": "³³S", "count": 1, "role": "the defect's own", "place_Å": "-0.73 -0.73 0.73", "spin_on_each_atom": {"HSE06": 0.058, "DD-PBE0": 0.052, "r²SCAN": 0.056, "PBEsol": 0.049, "PBEsol on the mesh": 0.039}, "spin_in_its_sphere_in_HSE06": {"s": 0.047, "p": -0.006, "d": 0.003}, "isotropic_a_MHz": {"HSE06": 262, "DD-PBE0": 188, "r²SCAN": 234, "PBEsol": 154, "PBEsol on the mesh": 133}, "axial_b_MHz": {"HSE06": 4.86, "DD-PBE0": 3.1, "r²SCAN": 4.61, "PBEsol": 2.24, "PBEsol on the mesh": 0.99}, "principal_values_in_HSE06_MHz": [272, 257, 257], "axis_of_b_in_HSE06": "0.58 0.58 -0.58", "quadrupole_coupling_eQVzz/h_MHz": {"HSE06": 9.81, "DD-PBE0": 8.48, "r²SCAN": 9.2, "PBEsol": 7.68, "PBEsol on the mesh": 9.0}, "η_in_HSE06": 0.0}, {"nucleus": "⁶⁹Ga", "count": 1, "role": "the defect's own", "place_Å": "0.73 0.73 -0.73", "from_the_nearest_atom_with_the_most_spin_Å": 4.03, "neighbours": "3 Ge at 2.43 Å and 1 S at 2.52 Å", "spin_on_each_atom": {"HSE06": 0.014, "DD-PBE0": 0.012, "r²SCAN": 0.011, "PBEsol": 0.011, "PBEsol on the mesh": 0.015}, "spin_in_its_sphere_in_HSE06": {"s": 0.001, "p": 0.007}, "isotropic_a_MHz": {"HSE06": 15.4, "DD-PBE0": 27.2, "r²SCAN": 22.0, "PBEsol": 35.6, "PBEsol on the mesh": 28.4}, "axial_b_MHz": {"HSE06": 2.5, "DD-PBE0": 2.1, "r²SCAN": 2.0, "PBEsol": 1.89, "PBEsol on the mesh": 2.71}, "principal_values_in_HSE06_MHz": [20.4, 12.9, 12.9], "axis_of_b_in_HSE06": "0.58 0.58 -0.58"}, {"nucleus": "⁷³Ge", "count": 3, "role": "the one with the most spin in HSE06", "place_Å": "-2.12 -2.12 -0.79", "spin_on_each_atom": {"HSE06": 0.118, "DD-PBE0": 0.087, "r²SCAN": 0.11, "PBEsol": 0.072, "PBEsol on the mesh": 0.058}, "spin_in_its_sphere_in_HSE06": {"s": 0.015, "p": 0.052}, "isotropic_a_MHz": {"HSE06": -53.8, "DD-PBE0": -42.9, "r²SCAN": -52.2, "PBEsol": -36.2, "PBEsol on the mesh": -28.3}, "axial_b_MHz": {"HSE06": -5.27, "DD-PBE0": -3.95, "r²SCAN": -4.98, "PBEsol": -3.22}, "principal_values_in_HSE06_MHz": [-64.3, -48.6, -48.4], "axis_of_b_in_HSE06": "0.62 0.62 0.49"}, {"nucleus": "⁷³Ge", "count": 6, "caution": "Some of these results are doubtful; see the notes after them.", "place_Å": "-2.10 -4.92 -3.56", "from_the_nearest_atom_with_the_most_spin_Å": 3.94, "neighbours": "4 Ge at 2.45 to 2.46 Å", "spin_on_each_atom": {"HSE06": 0.016, "DD-PBE0": 0.015, "r²SCAN": 0.015, "PBEsol": 0.014, "PBEsol on the mesh": 0.01}, "spin_in_its_sphere_in_HSE06": {"s": 0.005, "p": 0.003, "d": 0.001}, "isotropic_a_MHz": {"HSE06": -20.1, "DD-PBE0": -18.8, "r²SCAN": -19.8, "PBEsol": -17.4, "PBEsol on the mesh": -11.0}, "axial_b_MHz": {"HSE06": -0.52, "DD-PBE0": -0.42, "r²SCAN": -0.54, "PBEsol": -0.36, "PBEsol on the mesh": -0.21}, "principal_values_in_HSE06_MHz": [-21.1, -19.8, -19.3], "axis_of_b_in_HSE06": "0.85 0.50 0.17", "notes_on_the_results": {"caution": ["Between the one k-point and the mesh, PBEsol differs by over a third in this shell's largest hyperfine coupling, so every method is rough there."]}}, {"nucleus": "⁷³Ge", "count": 6, "place_Å": "-0.68 4.97 6.34", "from_the_nearest_atom_with_the_most_spin_Å": 6.11, "neighbours": "4 Ge at 2.45 Å", "spin_on_each_atom": {"HSE06": 0.013, "DD-PBE0": 0.012, "r²SCAN": 0.013, "PBEsol": 0.012, "PBEsol on the mesh": 0.009}, "spin_in_its_sphere_in_HSE06": {"s": 0.005, "p": 0.003}, "isotropic_a_MHz": {"HSE06": -17.8, "DD-PBE0": -17.4, "r²SCAN": -17.9, "PBEsol": -16.6, "PBEsol on the mesh": -12.7}, "axial_b_MHz": {"HSE06": -0.43, "DD-PBE0": -0.38, "r²SCAN": -0.46, "PBEsol": -0.33, "PBEsol on the mesh": -0.14}, "principal_values_in_HSE06_MHz": [-18.7, -17.5, -17.3], "axis_of_b_in_HSE06": "0.83 0.55 0.06"}, {"nucleus": "⁷³Ge", "count": 6, "place_Å": "-2.09 -7.75 -6.39", "from_the_nearest_atom_with_the_most_spin_Å": 7.94, "neighbours": "4 Ge at 2.45 Å", "spin_on_each_atom": {"HSE06": 0.008, "DD-PBE0": 0.009, "r²SCAN": 0.009, "PBEsol": 0.009, "PBEsol on the mesh": 0.007}, "spin_in_its_sphere_in_HSE06": {"s": 0.003, "p": 0.001}, "isotropic_a_MHz": {"HSE06": -12.2, "DD-PBE0": -13.1, "r²SCAN": -12.9, "PBEsol": -12.8, "PBEsol on the mesh": -9.5}, "axial_b_MHz": {"HSE06": -0.24, "DD-PBE0": -0.23, "r²SCAN": -0.28, "PBEsol": -0.21, "PBEsol on the mesh": -0.05}, "principal_values_in_HSE06_MHz": [-12.7, -12.1, -11.9], "axis_of_b_in_HSE06": "0.87 0.47 -0.17"}, {"nucleus": "⁷³Ge", "count": 6, "place_Å": "-0.65 2.17 3.51", "from_the_nearest_atom_with_the_most_spin_Å": 2.45, "neighbours": "4 Ge at 2.45 to 2.46 Å", "spin_on_each_atom": {"HSE06": 0.016, "DD-PBE0": 0.014, "r²SCAN": 0.014, "PBEsol": 0.012, "PBEsol on the mesh": 0.011}, "spin_in_its_sphere_in_HSE06": {"s": 0.002, "p": 0.002, "d": 0.002}, "isotropic_a_MHz": {"HSE06": -7.12, "DD-PBE0": -8.2, "r²SCAN": -7.91, "PBEsol": -7.96, "PBEsol on the mesh": -6.38}, "axial_b_MHz": {"HSE06": -0.45, "DD-PBE0": -0.37, "r²SCAN": -0.45, "PBEsol": -0.3, "PBEsol on the mesh": -0.21}, "principal_values_in_HSE06_MHz": [-8.01, -6.93, -6.42], "axis_of_b_in_HSE06": "0.87 0.41 0.26"}, {"nucleus": "⁷³Ge", "count": 3, "caution": "Some of these results are doubtful; see the notes after them.", "place_Å": "6.38 3.56 -3.56", "from_the_nearest_atom_with_the_most_spin_Å": 9.78, "neighbours": "4 Ge at 2.45 to 2.46 Å", "spin_on_each_atom": {"HSE06": 0.003, "DD-PBE0": 0.004, "r²SCAN": 0.004, "PBEsol": 0.005, "PBEsol on the mesh": 0.003}, "spin_in_its_sphere_in_HSE06": {"s": 0.002, "p": 0.001}, "isotropic_a_MHz": {"HSE06": -6.58, "DD-PBE0": -8.19, "r²SCAN": -7.34, "PBEsol": -8.71, "PBEsol on the mesh": -5.71}, "axial_b_MHz": {"HSE06": -0.1, "DD-PBE0": -0.12, "r²SCAN": -0.13, "PBEsol": -0.12, "PBEsol on the mesh": -0.01}, "principal_values_in_HSE06_MHz": [-6.78, -6.49, -6.48], "axis_of_b_in_HSE06": "0.67 0.53 -0.53", "notes_on_the_results": {"caution": ["Between the one k-point and the mesh, PBEsol differs by over a third in this shell's largest hyperfine coupling, so every method is rough there."]}}], "agreement_between_methods": {"about": "Each is against HSE06. The overlap is 1 − Σ|s − s′|/Σ(|s| + |s′|) over all atoms, and is 1 where their spins are the same. The counts and the mean are over the shells above that have a principal value of 5 MHz or more in HSE06, and the mean is of the changes' sizes, in the principal value whose axis lies nearest to that of HSE06's largest.", "DD-PBE0": {"overlap_of_the_atoms'_spins": 0.87, "shells_with_the_same_sign_of_a": "8 of 8", "same_strongest_shell": true, "mean_change_in_the_largest_principal_value_percent": 19}, "r²SCAN": {"overlap_of_the_atoms'_spins": 0.95, "shells_with_the_same_sign_of_a": "8 of 8", "same_strongest_shell": true, "mean_change_in_the_largest_principal_value_percent": 9}, "PBEsol": {"overlap_of_the_atoms'_spins": 0.81, "shells_with_the_same_sign_of_a": "8 of 8", "same_strongest_shell": true, "mean_change_in_the_largest_principal_value_percent": 29}}, "host_crystal": {"space_group": "Fd-3m", "primitive_cell_Å": ["0.0000 2.8289 -2.8289", "-2.8285 -2.8288 0.0000", "0.0000 2.8289 2.8289"], "supercell_matrix": [[3, 6, 3], [3, 0, 3], [3, 0, -3]], "nearest_image_Å": 17}, "run_times": ["a rough start in PBEsol or PBEsol+U, an HSE06 relaxation, and the couplings in HSE06 and then in the three other methods, and in PBEsol on a mesh, in VASP (216 atoms): 4,290 s on 32 vCPUs (Intel Xeon)."]}